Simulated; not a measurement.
{"molecule": "MoF2Cl4", "what": "How tetrachlorodifluoromolybdenum ionises, takes up an electron and breaks into ions, in the gas", "formula": "Cl4F2Mo", "about": "Each species is calculated as one molecule in vacuum, in its lowest form found. Molecules are chosen to fill series, and some have never been made.", "series": ["The ions of MoFₙCl4, in the gas", "The ions of MoF₆₋ₙClₙ, in the gas", "The ions of MoF2Clₙ, in the gas", "Ions by the loss of F from MoF₆₋ₙClₙ, in the gas", "Ions by the loss of F from MoF2Clₙ, in the gas", "Ions by the loss of Cl from MoFₙCl4, in the gas", "Ions by the loss of Cl from MoF₆₋ₙClₙ, in the gas", "Ions by the loss of Cl from MoF2Clₙ, in the gas"], "method": {"program": "PySCF 2.15.1, with density fitting. Our own code converges most of its orbitals, by direct minimisation, moves the atoms, and does some of its sums in a faster order.", "structures": "Relaxed in ωB97X-D3(BJ) and def2-TZVP (def2-SVP on C and H past 12 atoms), with core potentials beyond Kr, and with diffuse s and p functions for an anion. Differences of its forces gave the harmonic vibrations. Hirshfeld's charges and spins rest on spherical, spin-restricted Hartree–Fock atoms in their ground configurations, with fractional fillings.", "search": "A neutral's shapes, conformers and spins were searched with the learned potential OrbMol-v2, and then with DFT. Each ion was relaxed in its likely spins, first in def2-SVP, from the neutral's structure, from forms that the potential proposed and, with up to 8 atoms, from stretched and bent ones. It's the lowest form that any start reached, even if its bonds changed. Other isomers weren't searched for, and may lie lower.", "energies": "Differences of single points on those structures, with all electrons and scalar relativity (X2C), in x2c-TZVPPall with diffuse s, p and d functions (on H, x2c-TZVPall with a diffuse s). Each electronic state is the lowest found in ωB97X-D3(BJ), and the other methods start from it. Open shells are unrestricted, and so is a singlet where that was found to lower it. The main method is ωB97M-V, whose VV10 term is added after convergence, and B2GP-PLYP is a double hybrid. Each species has the spin that is lowest in ωB97M-V, unless all three other functionals put another lower. PBE0, and r²SCAN more so, tend to spread a hole or an extra electron too widely, which makes such ions too stable. An anion counts only if it holds its electron, in ωB97M-V and at its own structure, since the energy of one that doesn't depends on the basis.", "CCSD(T)": "On BHandHLYP's determinant of the same state, in x2c-QZVPPall with diffuse s to f functions (on H, x2c-TZVPPall with diffuse s and p). The empty orbitals are cut to the natural ones with fillings over about 10⁻⁴, and MP2 adds the rest. The valence is correlated, with the outer core of groups 1 to 12 and the filled d shell of groups 13 and 14. It isn't extrapolated to a complete basis.", "shared_terms": "Every method's value includes the same spin–orbit shift, from two-component X2C with Boettger's screening, in a split-valence basis, with 30% exact and 70% non-collinear Slater exchange, whose spin part is scaled where a transition metal's spin would otherwise change. In tests that scaling itself lowered a state by up to 0.14 eV (2% of an ionisation energy), and which states had it isn't recorded. The shift can also miss much of a degenerate level's lowering, which matters most in small radicals of heavy metals. Adiabatic values and thresholds are for 0 K, with the same unscaled zero-point energies. Vertical ones have none. An affinity is positive where the anion lies below the neutral.", "neutrals_whose_search_was_refined_in_PBE0-D3(BJ)_in_dft": ["MoFCl4", "MoF2Cl3"]}, "checks_against_measurements": ["On 24 measured vertical ionisation energies of transition metals' compounds (d⁰ and d¹⁰ halides and oxides, metallocenes and two carbonyls), ωB97M-V is off by a mean of 0.22 eV (2.3%), which passes the limit of 5% that was set beforehand, as do its trends. It had no case like this one, so this counts as unchecked.", "On 23 measured adiabatic ionisation energies of transition metals' compounds (small oxides, carbonyls, Cp compounds and three monofluorides), ωB97M-V is off by a mean of 0.22 eV (2.9%), which passes the limit of 5% that was set beforehand, as do its trends. It had no case like this one, so this counts as unchecked.", "On 36 measured adiabatic electron affinities of transition metals' compounds (mostly oxides and carbonyls, with only two halides), ωB97M-V is off by a mean of 0.20 eV (9.8%), which passes the limit of 12% that was set beforehand, as do its trends. It had no case like this one, so this counts as unchecked.", "On 14 measured vertical detachment energies (two thirds of them of metal halides' closed-shell anions), ωB97M-V is off by a mean of 0.13 eV (2.7%), but that is too few to judge. It gave no value for 1 more. Its mean signed error is -2.0%, and its largest is 0.22 eV. Its differences between related molecules are 17% off, and 5 of the 5 that are clearly not zero have the right sign. The other methods' mean errors are PBE0-D3(BJ) 11.1% on 14, r²SCAN-D4 15.0% on 14, B2GP-PLYP-D3(BJ) 5.4% on 14, CCSD(T) 1.2% on 14.", "On 16 measured thresholds of dissociative ionisation (of halomethanes, three hydrides and three carbonyls), ωB97M-V is off by a mean of 0.25 eV (2.1%), which passes the limit of 3% that was set beforehand, as do its trends. It had no case like this one, so this counts as unchecked.", "Vertical affinities and the other thresholds have no check of their own."], "check_of_the_search": "120 of these molecules, of up to 25 atoms, were drawn at random and calculated again from other starts, with twice the search. Of 63 main-group ones, 59 kept their ionisation energies and adiabatic affinity within 0.05 eV (about 0.5% of an ionisation energy), and in 1 a value changed by over 0.2 eV or only one search found the ion. Of 57 with a transition metal, 54 kept their ionisation energies and adiabatic affinity within 0.05 eV (about 0.5% of an ionisation energy), and in none a value changed by over 0.2 eV or only one search found the ion.", "check_in_a_second_code": "Psi4 1.11 repeated ωB97M-V's single points for 56 small molecules drawn at random, from its own first guess and with no search for the electronic state. Of 99 adiabatic ionisation energies and affinities, 88 agree within 0.02 eV (about 0.2% of an ionisation energy, or 1% of an affinity), and 9 differ by over 0.1 eV. In 8 of those Psi4's total energies are the higher, as they would be if it stopped in a higher state. The median difference is 0.3 meV. ", "doubts": ["Some of these results are doubtful; see the notes after them."], "ionisation": {"vertical_ionisation_energy": {"eV": {"ωB97M-V": 11.41, "PBE0-D3(BJ)": 11.03, "r²SCAN-D4": 10.76, "B2GP-PLYP-D3(BJ)": 11.42, "CCSD(T)": 11.26}, "agreement": "They agree on its sign, and span 0.66 eV (6% of ωB97M-V's).", "of_which_eV": {"spin–orbit": 0.0}}, "adiabatic_ionisation_energy": {"eV": {"ωB97M-V": 10.26, "PBE0-D3(BJ)": 10.21, "r²SCAN-D4": 10.23, "B2GP-PLYP-D3(BJ)": 10.32, "CCSD(T)": 10.33}, "agreement": "They agree on its sign, and span 0.12 eV (1% of ωB97M-V's).", "of_which_eV": {"zero-point": 0.01, "spin–orbit": 0.0}}, "the_ion's_relaxation_from_the_neutral's_structure_in_ωB97M-V_eV": -1.16, "the_orbital_that_is_emptied_in_ωB97M-V": {"percent_on": {"Cl 3p": 100}, "rms_radius_Å": 2.1, "without_that_electron_it_is_a": "doublet"}}, "attachment": {"vertical_electron_affinity": {"eV": {"ωB97M-V": 4.95, "PBE0-D3(BJ)": 4.57, "r²SCAN-D4": 4.14, "B2GP-PLYP-D3(BJ)": 4.34, "CCSD(T)": 4.64}, "agreement": "They agree on its sign, and span 0.81 eV (16% of ωB97M-V's).", "of_which_eV": {"spin–orbit": 0.0}}, "adiabatic_electron_affinity": {"eV": {"ωB97M-V": 5.23, "PBE0-D3(BJ)": 4.82, "r²SCAN-D4": 4.47, "B2GP-PLYP-D3(BJ)": 4.62, "CCSD(T)": 4.93}, "agreement": "They agree on its sign, and span 0.76 eV (15% of ωB97M-V's).", "of_which_eV": {"zero-point": 0.02, "spin–orbit": 0.0}}, "anion's_vertical_detachment_energy": {"eV": {"ωB97M-V": 5.39, "PBE0-D3(BJ)": 4.96, "r²SCAN-D4": 4.5, "B2GP-PLYP-D3(BJ)": 4.67, "CCSD(T)": 5.01}, "agreement": "They agree on its sign, and span 0.89 eV (17% of ωB97M-V's).", "of_which_eV": {"spin–orbit": 0.0}}, "the_ion's_relaxation_from_the_neutral's_structure_in_ωB97M-V_eV": -0.27, "the_extra_electron's_orbital_in_the_relaxed_anion_in_ωB97M-V": {"percent_on": {"Mo 4d": 57, "Cl 3p": 40}, "rms_radius_Å": 1.8, "without_that_electron_it_is_a": "singlet"}}, "breaking": {"a_threshold_is": "The least energy that an electron has to bring, for two parts at rest in their lowest forms. An ion can appear later than that, since no barrier or rate of breaking is calculated, and attachment happens only at the molecule's resonances, which aren't calculated either. A negative threshold means that the step gives out energy. To break a bond into neutrals or an ion pair, an electron usually has to excite the molecule first, which can take several eV more than the energy given. Only the breaks that are listed were calculated, and another, such as one within a ligand or the loss of H2 or HX, may need less.", "breaks": [{"parts": [{"species": "MoFCl4", "name": "tetrachlorofluoromolybdenum", "spins": {"MoFCl4": "doublet", "MoFCl4⁺": "singlet", "MoFCl4⁻": "triplet"}, "in_ωB97M-V_eV": {"adiabatic ionisation energy": 9.55, "adiabatic electron affinity": 4.24}}, {"species": "F", "name": "fluorine atom", "spins": {"F": "doublet", "F⁺": "triplet", "F⁻": "singlet"}, "in_ωB97M-V_eV": {"adiabatic ionisation energy": 17.43, "adiabatic electron affinity": 3.34}}], "thresholds": [{"bond dissociation energy at 0 K": "MoF2Cl4 → MoFCl4 + F", "eV": {"ωB97M-V": 2.64, "PBE0-D3(BJ)": 2.81, "r²SCAN-D4": 3.35, "B2GP-PLYP-D3(BJ)": 3.07, "CCSD(T)": 2.91}, "agreement": "They agree on its sign, and span 0.71 eV (27% of ωB97M-V's).", "of_which_eV": {"zero-point": -0.06, "spin–orbit": -0.01}}, {"dissociative ionisation": "e⁻ + MoF2Cl4 → MoFCl4⁺ + F + 2 e⁻", "eV": {"ωB97M-V": 12.18, "PBE0-D3(BJ)": 12.1, "r²SCAN-D4": 12.35, "B2GP-PLYP-D3(BJ)": 12.08, "CCSD(T)": 12.18}, "agreement": "They agree on its sign, and span 0.27 eV (2% of ωB97M-V's).", "of_which_eV": {"zero-point": -0.05, "spin–orbit": -0.01}, "dissociation_energy_of_MoF2Cl4⁺_into_these_in_ωB97M-V_eV": 1.93}, {"dissociative ionisation": "e⁻ + MoF2Cl4 → MoFCl4 + F⁺ + 2 e⁻", "eV": {"ωB97M-V": 20.07, "PBE0-D3(BJ)": 20.24, "r²SCAN-D4": 20.88, "B2GP-PLYP-D3(BJ)": 20.44, "CCSD(T)": 20.23}, "agreement": "They agree on its sign, and span 0.81 eV (4% of ωB97M-V's).", "of_which_eV": {"zero-point": -0.06, "spin–orbit": -0.01}, "dissociation_energy_of_MoF2Cl4⁺_into_these_in_ωB97M-V_eV": 9.81}, {"dissociative attachment": "e⁻ + MoF2Cl4 → MoFCl4⁻ + F", "eV": {"ωB97M-V": -1.6, "PBE0-D3(BJ)": -1.15, "r²SCAN-D4": -0.36, "B2GP-PLYP-D3(BJ)": -0.82, "CCSD(T)": -1.18}, "agreement": "They agree on its sign, and span 1.24 eV (78% of ωB97M-V's).", "of_which_eV": {"zero-point": -0.09, "spin–orbit": -0.01}, "dissociation_energy_of_MoF2Cl4⁻_into_these_in_ωB97M-V_eV": 3.63}, {"dissociative attachment": "e⁻ + MoF2Cl4 → MoFCl4 + F⁻", "eV": {"ωB97M-V": -0.7, "PBE0-D3(BJ)": -0.41, "r²SCAN-D4": 0.06, "B2GP-PLYP-D3(BJ)": -0.29, "CCSD(T)": -0.44}, "agreement": "They disagree on its sign, and span 0.76 eV (109% of ωB97M-V's).", "of_which_eV": {"zero-point": -0.06, "spin–orbit": -0.01}, "dissociation_energy_of_MoF2Cl4⁻_into_these_in_ωB97M-V_eV": 4.53}, {"ion pair": "e⁻ + MoF2Cl4 → MoFCl4⁺ + F⁻ + e⁻", "eV": {"ωB97M-V": 8.85, "PBE0-D3(BJ)": 8.88, "r²SCAN-D4": 9.06, "B2GP-PLYP-D3(BJ)": 8.73, "CCSD(T)": 8.84}, "agreement": "They agree on its sign, and span 0.33 eV (4% of ωB97M-V's).", "of_which_eV": {"zero-point": -0.05, "spin–orbit": 0.0}}]}, {"parts": [{"species": "MoF2Cl3", "name": "trichlorodifluoromolybdenum", "spins": {"MoF2Cl3": "doublet", "MoF2Cl3⁺": "singlet", "MoF2Cl3⁻": "triplet"}, "in_ωB97M-V_eV": {"adiabatic ionisation energy": 9.57, "adiabatic electron affinity": 4.13}}, {"species": "Cl", "name": "chlorine atom", "spins": {"Cl": "doublet", "Cl⁺": "triplet", "Cl⁻": "singlet"}, "in_ωB97M-V_eV": {"adiabatic ionisation energy": 12.99, "adiabatic electron affinity": 3.59}}], "thresholds": [{"bond dissociation energy at 0 K": "MoF2Cl4 → MoF2Cl3 + Cl", "eV": {"ωB97M-V": 1.15, "PBE0-D3(BJ)": 1.47, "r²SCAN-D4": 1.91, "B2GP-PLYP-D3(BJ)": 1.72, "CCSD(T)": 1.46}, "agreement": "They agree on its sign, and span 0.76 eV (66% of ωB97M-V's).", "of_which_eV": {"zero-point": -0.03, "spin–orbit": -0.05}}, {"dissociative ionisation": "e⁻ + MoF2Cl4 → MoF2Cl3⁺ + Cl + 2 e⁻", "eV": {"ωB97M-V": 10.72, "PBE0-D3(BJ)": 10.83, "r²SCAN-D4": 10.94, "B2GP-PLYP-D3(BJ)": 10.84, "CCSD(T)": 10.8}, "agreement": "They agree on its sign, and span 0.22 eV (2% of ωB97M-V's).", "of_which_eV": {"zero-point": -0.02, "spin–orbit": -0.04}, "dissociation_energy_of_MoF2Cl4⁺_into_these_in_ωB97M-V_eV": 0.46}, {"dissociative ionisation": "e⁻ + MoF2Cl4 → MoF2Cl3 + Cl⁺ + 2 e⁻", "eV": {"ωB97M-V": 14.14, "PBE0-D3(BJ)": 14.45, "r²SCAN-D4": 14.93, "B2GP-PLYP-D3(BJ)": 14.61, "CCSD(T)": 14.36}, "agreement": "They agree on its sign, and span 0.79 eV (6% of ωB97M-V's).", "of_which_eV": {"zero-point": -0.03, "spin–orbit": -0.02}, "dissociation_energy_of_MoF2Cl4⁺_into_these_in_ωB97M-V_eV": 3.88}, {"dissociative attachment": "e⁻ + MoF2Cl4 → MoF2Cl3⁻ + Cl", "eV": {"ωB97M-V": -2.98, "PBE0-D3(BJ)": -2.4, "r²SCAN-D4": -1.71, "B2GP-PLYP-D3(BJ)": -2.12, "CCSD(T)": -2.55}, "agreement": "They agree on its sign, and span 1.27 eV (43% of ωB97M-V's).", "of_which_eV": {"zero-point": -0.06, "spin–orbit": -0.04}, "dissociation_energy_of_MoF2Cl4⁻_into_these_in_ωB97M-V_eV": 2.25}, {"dissociative attachment": "e⁻ + MoF2Cl4 → MoF2Cl3 + Cl⁻", "eV": {"ωB97M-V": -2.43, "PBE0-D3(BJ)": -2.05, "r²SCAN-D4": -1.66, "B2GP-PLYP-D3(BJ)": -1.79, "CCSD(T)": -2.06}, "agreement": "They agree on its sign, and span 0.77 eV (32% of ωB97M-V's).", "of_which_eV": {"zero-point": -0.03, "spin–orbit": -0.01}, "dissociation_energy_of_MoF2Cl4⁻_into_these_in_ωB97M-V_eV": 2.8}, {"ion pair": "e⁻ + MoF2Cl4 → MoF2Cl3⁺ + Cl⁻ + e⁻", "eV": {"ωB97M-V": 7.13, "PBE0-D3(BJ)": 7.31, "r²SCAN-D4": 7.37, "B2GP-PLYP-D3(BJ)": 7.33, "CCSD(T)": 7.28}, "agreement": "They agree on its sign, and span 0.24 eV (3% of ωB97M-V's).", "of_which_eV": {"zero-point": -0.02, "spin–orbit": 0.0}}]}], "notes": ["In ωB97M-V the lowest dissociative ionisation here is e⁻ + MoF2Cl4 → MoF2Cl3⁺ + Cl + 2 e⁻, at 10.72 eV. It's the lowest in the other methods too.", "In ωB97M-V the lowest dissociative attachment here is e⁻ + MoF2Cl4 → MoF2Cl3⁻ + Cl, at -2.98 eV. It's the lowest in the other methods too."]}, "structures": [{"species": "MoF2Cl4", "spin": "singlet", "starts_relaxed": {"by the learned potential": 16, "by DFT": 6}, "in_ωB97X-D3(BJ)": {"parts": [{"part": "Mo", "count": 1, "Hirshfeld_charge_e": 0.85}, {"part": "F", "count": 2, "distances_Å": {"Mo–F": 1.825}, "Hirshfeld_charge_e": -0.19}, {"part": "Cl", "count": 4, "distances_Å": {"Mo–Cl": 2.26}, "Hirshfeld_charge_e": -0.12}], "angles_degrees": {"Cl–Mo–Cl": [90, 180], "Cl–Mo–F": [90], "F–Mo–F": [180]}, "zero_point_energy_eV": 0.28, "harmonic_wavenumbers_cm⁻¹": "67 71 72 181 212 217 220 262 264 329 396 419 419 671 720", "atoms_Å": "Mo 0.000 0.000 0.000; F -0.523 -0.111 1.745; F 0.524 0.115 -1.744; Cl 0.390 -2.226 -0.024; Cl 2.130 0.368 0.660; Cl -2.129 -0.366 -0.664; Cl -0.391 2.226 0.027"}}, {"species": "MoF2Cl4⁺", "spin": "doublet", "⟨S²⟩_in_ωB97M-V": 0.76, "starts_relaxed": {"by the learned potential": 17, "by DFT": 8}, "in_ωB97X-D3(BJ)": {"parts": [{"part": "Mo", "count": 1, "Hirshfeld_charge_e": 0.9, "Hirshfeld_spin": 0.01}, {"part": "F", "count": 2, "distances_Å": {"Mo–F": 1.801}, "Hirshfeld_charge_e": -0.14, "Hirshfeld_spin": 0.0}, {"part": "Cl", "count": 2, "distances_Å": {"Mo–Cl": 2.39}, "Hirshfeld_charge_e": 0.09, "Hirshfeld_spin": 0.5}, {"part": "Cl", "count": 2, "distances_Å": {"Mo–Cl": 2.163}, "Hirshfeld_charge_e": 0.1, "Hirshfeld_spin": 0.0}], "angles_degrees": {"Cl–Mo–Cl": [63, 93, 111, 156], "Cl–Mo–F": [86, 93], "F–Mo–F": [171]}, "zero_point_energy_eV": 0.292, "harmonic_wavenumbers_cm⁻¹": "58 111 116 166 177 198 259 262 264 264 378 476 495 719 771", "atoms_Å": "Mo 0.000 0.000 0.000; F -0.602 -0.252 1.679; F 0.436 0.020 -1.748; Cl -0.160 -2.372 -0.237; Cl 2.070 -0.095 0.619; Cl -2.116 -0.865 -0.709; Cl -0.709 2.043 -0.055"}}, {"species": "MoF2Cl4⁻", "spin": "doublet", "⟨S²⟩_in_ωB97M-V": 0.75, "starts_relaxed": {"by the learned potential": 17, "by DFT": 8}, "in_ωB97X-D3(BJ)": {"parts": [{"part": "Mo", "count": 1, "Hirshfeld_charge_e": 0.71, "Hirshfeld_spin": 0.78}, {"part": "F", "count": 2, "distances_Å": {"Mo–F": 1.831}, "Hirshfeld_charge_e": -0.23, "Hirshfeld_spin": -0.01}, {"part": "Cl", "count": 4, "distances_Å": {"Mo–Cl": 2.337}, "Hirshfeld_charge_e": -0.31, "Hirshfeld_spin": 0.06}], "angles_degrees": {"Cl–Mo–Cl": [90, 180], "Cl–Mo–F": [90], "F–Mo–F": [180]}, "zero_point_energy_eV": 0.263, "harmonic_wavenumbers_cm⁻¹": "80 115 119 163 166 207 211 235 238 301 344 361 361 655 689", "atoms_Å": "Mo 0.000 0.000 0.000; F -0.539 -0.115 1.746; F 0.544 0.125 -1.744; Cl 0.488 -2.286 -0.001; Cl 2.179 0.463 0.707; Cl -2.177 -0.471 -0.709; Cl -0.494 2.284 -0.001"}}], "notes_on_the_results": {"doubts": ["ωB97M-V is 0.43 eV from CCSD(T) for e⁻ + MoF2Cl4 → MoF2Cl3⁻ + Cl (and over 0.35 eV for the anion's vertical detachment energy and 2 more thresholds), so the main value is unsure.", "CCSD(T) is unsure, since its triples move it by 1.25 eV for e⁻ + MoF2Cl4 → MoF2Cl3⁻ + Cl (and over 0.6 eV for the adiabatic electron affinity, the vertical electron affinity, the anion's vertical detachment energy and 6 more thresholds).", "In the reference determinant of B2GP-PLYP-D3(BJ), MoF2Cl4⁺ at the neutral's structure is a mixture of spins (⟨S²⟩ is 1.02, against 0.75 for a pure doublet), which makes B2GP-PLYP-D3(BJ) less sure."]}, "run_times": ["search over shapes, conformers and spins, with the learned potential OrbMol-v2 (7 atoms): 21 s on 4 vCPUs (AMD EPYC).", "ωB97X-D3(BJ) relaxations of a neutral species, with its vibrations, and its single points in four functionals and with spin–orbit coupling, and its ions at that structure, its Hartree–Fock orbitals and its dipole in small fields, in PySCF, 3 runs (6 to 7 atoms): 1,249 to 1,395 s each on 8 vCPUs (AMD EPYC).", "CCSD(T) in a quadruple-zeta basis, in PySCF, 18 runs (6 to 7 atoms): 463 to 11,195 s each on 32 vCPUs (AMD EPYC, Intel Xeon).", "search over the ions' shapes, conformers and spins, with the learned potential OrbMol-v2, 3 runs (6 to 7 atoms): 24 to 51 s each on 4 vCPUs (AMD EPYC, Intel Xeon).", "ωB97X-D3(BJ) relaxations of a cation, with its vibrations, and its single points in four functionals and with spin–orbit coupling, in PySCF, 3 runs (6 to 7 atoms): 927 to 1,907 s each on 8 vCPUs (AMD EPYC).", "ωB97X-D3(BJ) relaxations of an anion, with its vibrations, and its single points in four functionals and with spin–orbit coupling, in PySCF, 3 runs (6 to 7 atoms): 1,543 to 1,794 s each on 8 vCPUs (AMD EPYC, Intel Xeon).", "ωB97X-D3(BJ) relaxations of a neutral species, with its vibrations, and its single points in four functionals and with spin–orbit coupling, and its ions at that structure, its Hartree–Fock orbitals and its dipole in small fields, in PySCF, 2 runs (1 atoms): 14 to 20 s each on 4 vCPUs (AMD EPYC).", "CCSD(T) in a quadruple-zeta basis, in PySCF, 6 runs (1 atoms): 6 to 10 s each on 4 vCPUs (AMD EPYC).", "ωB97X-D3(BJ) relaxations of a cation, with its vibrations, and its single points in four functionals and with spin–orbit coupling, in PySCF, 2 runs (1 atoms): 10 to 14 s each on 4 vCPUs (AMD EPYC).", "ωB97X-D3(BJ) relaxations of an anion, with its vibrations, and its single points in four functionals and with spin–orbit coupling, in PySCF, 2 runs (1 atoms): 13 s each on 4 vCPUs (AMD EPYC)."]}